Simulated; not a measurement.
{"formula": "Pu2TcPt3Si4", "space_group": "P-4m2", "property": "magnetic ground state among collinear orders", "method": {"name": "r²SCAN", "program": "dft", "known_error": "On compounds of Ce, Yb and the actinides in our tests, it told rightly whether a magnet has a net moment or is an antiferromagnet in 29 of 41, and gave moments to 30 of 43 that have no magnetic order."}, "notes": ["The moments are spins alone, and a site's is that within a sphere whose radius is about 0.4 of its atom's shortest bond.", "The values with spin–orbit coupling rest on a further run, with no atom moved and the spins started along c. All the others leave it out. A small change in an actinide's spin doesn't show that the coupling matters little.", "A partly filled 5f shell has several states in r²SCAN, and a calculation can end in one that is up to 0.1 eV per atom above the lowest, with another gap and another ranking of the magnetic orders. In our tests, r²SCAN's volumes for metals with moments on plutonium ran from 6% too small to 10% too large.", "The moments on plutonium are the spins alone, without the orbital moment, which opposes the spin and is usually as large or larger. The real moments on plutonium, and their order, may be quite different, and in many such metals they vanish. With five 5f electrons plutonium's real moment is about 1 μB at most, and with six it is zero, so a larger spin here doesn't mean a larger real moment.", "DFT can miss strong correlation in the 5f bands of plutonium, so the real states at the Fermi level may be quite different.", "r²SCAN can give a metal moments that are too large, or that the real one lacks, and can choose the wrong order."], "caution": "Some of these results are doubtful; see the notes after them.", "values": {"magnetic_order": "antiferromagnetic", "kind_of_order_is_decided_in_this_method": true, "net_moment_μB_per_formula_unit": 0.0, "site_moments_μB": {"Pu": [4.9, -4.9], "Tc": [0.15, -0.15, 0.0]}, "with_spin_orbit": {"sizes_of_spin_moments_μB": {"Pu": 4.65}}, "without_it_on_the_same_k_points": {"sizes_of_spin_moments_μB": {"Pu": 4.9}}, "list_of_orders_from_another_structure_or_filling": [{"order": "the ground state's order (spins opposed in half of the Pu–Pu pairs at 4.22 Å, half at 5.67 Å and half at 5.77 Å)", "energy_meV_per_magnetic_atom": -55}, {"order": "spins opposed in all of the Pu–Pu pairs at 4.22 Å, half at 5.67 Å and half at 5.77 Å", "energy_meV_per_magnetic_atom": -16.9}, {"order": "parallel spins", "energy_meV_per_magnetic_atom": 0}, {"order": "spins opposed in none of the Pu–Pu pairs at 4.22 Å, all at 5.67 Å and none at 5.77 Å", "energy_meV_per_magnetic_atom": 7.3}]}, "structure": {"cell": {"a": 4.216, "c": 9.764}, "sites": [["Pu", "2g", 0, 0.5, 0.2523], ["Tc", "1a", 0, 0, 0], ["Pt", "1b", 0.5, 0.5, 0], ["Pt", "2g", 0, 0.5, 0.6226], ["Si", "1c", 0.5, 0.5, 0.5], ["Si", "1d", 0, 0, 0.5], ["Si", "2g", 0, 0.5, 0.8728]], "relaxed_in": "r²SCAN", "starting_structure": "a calculated one from the Alexandria database"}, "ground_state": {"method": "r²SCAN", "program": "dft", "energy_above_hull_meV_per_atom": 0}, "notes_on_the_results": {"notes": ["By their coarse meshes of k-points, the list's energies can be several meV off.", "Spins are opposed in half of the Pu–Pu pairs at 4.22 Å and in half at 5.68 Å.", "This is the lowest state found from eight collinear starts. The list's distances and energies, per Pu, are from rougher runs with fewer k-points, on the structure to which parallel spins first relaxed. With the two compared states relaxed and with the full k-points, this state lies 18.9 meV per Pu below parallel spins. The list leaves out further states, from −39 up.", "Parallel spins gain 34 meV per Pu by a distortion that changes the crystal's symmetry, to which an opposed order led, and the comparison allows for that. Much of that gain may come from another filling of the f orbitals, and not from the atoms' moves.", "The list is from before parallel spins gained 34 meV per Pu, so its differences hold much of that gain, and aren't couplings of the spins.", "Spin–orbit coupling takes the ground state's density of states at the Fermi level from 0.51 to 0.74 per eV per atom. So large a change may come from a sharp peak, and is then unreliable."]}}